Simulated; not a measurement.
{"material": "amorphous Sb₂₄Ga₈Te₆₈", "family": "chalcogenide glasses", "design": {"Ge": 0, "As": 0, "Sb": 24, "Si": 0, "Ga": 8, "chalcogens": {"Te": 100}}, "nominal_atomic_percent": {"Sb": 24, "Ga": 8, "Te": 68.0}, "method": "One small cell of this glass, which a learned potential quenched from the melt. r²SCAN-D3 in the DFT code relaxed the atoms without spin, in a cell whose volume the potential had set, and HSE06 was run on the result. A gap lies between a cell's highest filled and lowest empty levels at Γ. The gap without tail states leaves about four orbitals per hundred atoms out of each band. The formation energy is from the elements' crystals, with no correction. The quench is many orders of magnitude faster than any real melt's, and the glass has no hydrogen or pores, so a deposited film may be denser or lighter. This composition may crystallise or unmix when it is really melted. In tests r²SCAN-D3 lowered the potential's resting cells by 20 to 75 meV/atom, so the potential's structures are approximate. No glass with Sb and without Ge was compared with measurements. In such selenides this potential has given Sb four Se at 2.72 Å, where measured Ge–Ga–Sb–Se glasses have three at 2.58 Å, so this network may be its artefact.", "check_against_measurements": "None of these values has been checked against measurements.", "atoms_in_the_cell": {"Ga": 7, "Sb": 19, "Te": 55}, "shows_crystalline_order": false, "formation_energy_ev_per_atom": -0.044, "r2scan_gap_ev": 0.272, "r2scan_gap_without_tail_states_ev": 0.876, "hse06_gap_ev": 0.423, "hse06_gap_without_tail_states_ev": 1.156, "relaxation": {"converged": true, "steps": 30, "energy_change_ev": -2.571, "largest_force_left_ev_per_angstrom": 0.04}, "structure_from_the_learned_potential": {"cubic_cell_side_angstrom": 14.072, "positions_angstrom": {"Ga": [[7.404, 4.755, 2.852], [0.52, 13.221, 11.709], [7.6, 7.177, 9.002], [6.522, 1.565, 12.481], [8.104, 3.724, 6.569], [1.801, 0.546, 3.86], [11.416, 8.298, 9.229]], "Sb": [[4.678, 4.7, 13.955], [8.089, 13.9, 1.648], [13.495, 10.926, 2.53], [0.985, 9.352, 6.035], [5.236, 6.702, 6.086], [9.065, 10.177, 3.354], [0.252, 5.929, 7.908], [8.434, 0.866, 9.342], [2.853, 11.726, 9.236], [6.022, 10.49, 0.075], [12.725, 3.508, 13.378], [4.496, 2.855, 4.005], [13.947, 1.135, 0.603], [13.303, 6.967, 1.637], [1.549, 6.784, 11.742], [3.774, 13.361, 13.719], [10.039, 12.88, 6.532], [9.46, 7.754, 12.517], [6.549, 10.606, 6.977]], "Te": [[4.088, 0.188, 5.049], [10.383, 12.677, 3.03], [13.137, 2.59, 10.726], [1.896, 12.891, 1.863], [11.429, 4.412, 9.541], [14.015, 3.444, 6.418], [9.04, 2.024, 11.86], [2.114, 6.648, 5.83], [12.129, 4.346, 4.541], [8.496, 12.342, 13.281], [11.913, 7.32, 6.861], [7.63, 8.306, 0.731], [12.882, 10.47, 9.529], [10.746, 5.939, 0.806], [2.17, 11.245, 12.3], [9.381, 10.056, 6.297], [2.278, 4.879, 9.835], [1.133, 8.977, 9.252], [13.525, 8.996, 13.714], [5.006, 5.801, 3.082], [6.171, 11.792, 2.601], [5.509, 1.513, 0.906], [10.988, 10.155, 13.512], [1.941, 1.26, 12.607], [4.191, 0.206, 9.454], [6.268, 13.197, 11.394], [0.403, 13.298, 9.019], [7.511, 4.583, 0.22], [3.89, 3.817, 6.715], [11.714, 8.821, 3.432], [7.99, 5.605, 11.01], [1.122, 4.947, 13.943], [10.185, 2.341, 7.514], [10.354, 12.806, 9.378], [7.225, 13.34, 6.249], [4.441, 7.262, 12.432], [12.462, 13.302, 13.199], [12.212, 6.657, 11.191], [3.649, 8.758, 0.587], [6.171, 3.107, 8.23], [9.011, 9.279, 9.86], [10.061, 2.173, 1.054], [7.703, 2.527, 4.229], [1.6, 9.241, 3.19], [4.852, 3.32, 11.456], [1.978, 1.561, 8.188], [13.738, 0.366, 5.487], [3.056, 11.303, 6.355], [9.435, 6.313, 3.395], [8.348, 6.376, 6.542], [5.766, 9.169, 4.673], [5.09, 7.89, 8.73], [1.826, 2.963, 2.891], [13.102, 11.674, 5.309], [11.715, 1.78, 3.327]]}}, "structure_relaxed_by_dft": {"cubic_cell_side_angstrom": 14.072, "positions_angstrom": {"Ga": [[7.319, 4.948, 2.778], [0.537, 13.148, 11.717], [7.51, 7.211, 9.375], [6.131, 1.659, 12.109], [8.251, 3.695, 6.647], [1.844, 0.358, 3.878], [11.245, 8.369, 9.509]], "Sb": [[4.545, 4.459, 0.061], [8.299, 13.712, 1.36], [13.598, 10.884, 2.37], [0.893, 9.085, 6.02], [5.246, 6.918, 6.248], [9.255, 10.107, 3.264], [0.247, 5.761, 8.011], [8.34, 0.617, 9.208], [2.735, 11.479, 8.899], [5.993, 10.515, 13.974], [12.775, 3.459, 13.783], [4.638, 3.019, 4.111], [0.066, 1.145, 0.904], [13.348, 7.01, 1.786], [1.547, 6.909, 11.937], [3.644, 13.156, 13.586], [10.218, 13.053, 6.346], [9.464, 8.02, 12.817], [6.749, 10.722, 6.758]], "Te": [[4.221, 0.152, 5.023], [10.477, 12.646, 2.883], [12.939, 2.457, 11.19], [2.138, 12.484, 2.149], [11.889, 4.653, 9.631], [13.873, 3.331, 6.588], [8.69, 2.005, 11.614], [2.296, 6.556, 5.906], [11.877, 4.431, 4.828], [8.696, 12.344, 12.906], [11.362, 6.874, 7.321], [7.483, 8.298, 0.716], [12.76, 10.472, 9.285], [10.571, 6.058, 0.721], [2.029, 11.15, 12.325], [9.524, 10.153, 6.18], [2.138, 4.85, 9.996], [1.107, 9.007, 9.196], [13.684, 8.949, 13.868], [4.962, 5.959, 3.149], [6.231, 11.892, 2.336], [5.574, 1.511, 0.661], [11.078, 10.994, 13.354], [1.934, 1.207, 12.728], [4.418, 0.005, 7.977], [5.297, 13.515, 11.039], [0.454, 13.321, 9.042], [7.451, 4.279, 0.248], [4.134, 3.883, 6.848], [11.843, 8.846, 3.656], [8.307, 5.774, 11.426], [1.254, 5.09, 0.035], [10.14, 2.125, 7.562], [10.525, 12.799, 9.218], [7.391, 13.392, 5.95], [4.492, 7.211, 12.719], [12.242, 13.538, 12.712], [12.339, 6.787, 11.45], [3.766, 8.874, 0.743], [6.349, 3.039, 8.275], [8.864, 9.395, 9.868], [10.256, 2.133, 0.953], [7.579, 2.737, 4.266], [1.398, 8.852, 3.152], [4.911, 3.919, 11.378], [2.179, 1.475, 8.672], [13.848, 0.144, 5.451], [2.889, 11.082, 6.125], [9.398, 6.417, 3.246], [8.378, 6.372, 6.831], [5.884, 9.171, 4.521], [5.027, 7.905, 8.943], [1.583, 2.742, 2.826], [13.123, 11.539, 5.243], [11.63, 1.948, 3.359]]}}, "run_times": ["a learned potential's quench at 0.5 K/ps in LAMMPS, 4 melts to a run, 4 runs (400 atoms): 4,505 to 4,630 s each on 4 vCPUs (AMD EPYC).", "a learned potential's quench of 6 small cells in LAMMPS (81 atoms): 193 s on 4 vCPUs (AMD EPYC).", "r²SCAN-D3 relaxation, 6 runs (81 to 82 atoms): 208 to 660 s each on 16 vCPUs (AMD EPYC).", "r²SCAN-D3 single point, 6 runs (81 to 82 atoms): 9 to 23 s each on 16 vCPUs (AMD EPYC, Intel Xeon).", "HSE06 single point, 6 runs (81 to 82 atoms): 34 to 90 s each on 16 vCPUs (AMD EPYC, Intel Xeon)."]}